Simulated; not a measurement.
{"formula": "CaLa2Au2", "space_group": "P4/mbm", "property": "orbital make-up of the electronic states", "method": {"name": "r²SCAN, with Löwdin's projections of the states", "program": "our DFT code", "known_error": "In our tests on 61 crystals, our DFT code and VASP agreed within 0.05 eV on a centre and 1 point on a share nine times in ten, but another choice of orbitals often changes a share by 10 to 60% of itself, and typically moves a centre by 0.1 eV, or by 0.3 for an early metal's d and 0.7 for a metal's p."}, "notes": ["Our DFT code projects the states on free atoms' orbitals, made orthogonal by Löwdin's method, and our own script averages over energy, so counts and shares are approximate.", "A shell's centre is the mean energy of the middle 80% of its filled states, over all its element's atoms, and its marks are the means around their 10% and 90% points. Its count includes its share of the bonds, so a formally empty shell has one too.", "Energies are from the Fermi level, and states are counted down to −12 eV, or −17 for La 5d. A shell may have gaps between its marks, so its centre is a mean and needn't be a level. Weight in a distant band can pull a mark far out, and the centre too.", "Densities of states are of both spins, and are converged to about 5%, except beside narrow peaks and in dips. Those at the Fermi level are averaged over about 0.1 eV, so beside a steep edge they take in its tail.", "The rest of the states lies in shells that aren't named, such as most elements' outer s, or in no orbital, as between the atoms. Most metals' empty p shells aren't projected on, so their neighbours' counts and shares take in part of that weight.", "The empty d shell of Ca is projected on for the shares, and not for the counts.", "The d shells of Ca and La are wide enough to take in part of the neighbours' states, so their weight in the filled states and at the Fermi level can be too high.", "The f shell of La is empty in the free atom, so its count is mixed in from other states, and its weight in the filled states and at the Fermi level depends much on the projection.", "These states are calculated without spin–orbit coupling, which would split Au 5d."], "structure": {"cell": {"a": 8.48, "c": 4.03}, "sites": [["Ca", "2a", 0, 0, 0], ["La", "4h", 0.1603, 0.6603, 0.5], ["Au", "4g", 0.3645, 0.8645, 0]], "relaxed_in": "r²SCAN", "starting_structure": "a calculated one from the Open Quantum Materials Database"}, "values": {"filled_shells": {"La 5d": {"electrons_per_atom": 2.4, "centre_eV": -1.88, "lower_mark_eV": -5.2, "upper_mark_eV": -0.1}, "La 4f": {"electrons_per_atom": 0.2, "centre_eV": -1.93, "lower_mark_eV": -5.1, "upper_mark_eV": -0.1}, "Au 5d": {"electrons_per_atom": 9.6, "centre_eV": -4.95, "lower_mark_eV": -5.4, "upper_mark_eV": -4.5}}, "states_at_the_fermi_level_per_eV_per_atom": 1.21, "mean_states_per_eV_per_atom_in_ranges_from_the_fermi_level": {"−1.5 to 0 eV": 0.64, "−0.3 to 0 eV": 0.94, "0 to 0.3 eV": 1.12, "0 to 1.5 eV": 1.31}, "shares_at_the_fermi_level_percent": {"La 5d": 58, "Ca 3d": 14, "La 4f": 6, "Au 5d": 2, "the rest": 19}, "states_at_the_fermi_level_per_eV_per_atom_of_its_element": {"Ca 3d": 0.82, "La 5d": 1.75, "La 4f": 0.19, "Au 5d": 0.07}}, "ground_state": {"method": "r²SCAN", "program": "our DFT code", "energy_above_hull_meV_per_atom": 6, "magnetic_order": "none"}, "notes_on_the_results": {"notes": ["Within 1.5 eV of the Fermi level the density of states, per eV and atom and averaged over about 0.1 eV, is highest (2.07) at +1.30 eV. Within 1.5 eV of the Fermi level it is lowest (0.29) at −1.10 eV."]}, "run_times": {"this_property": ["Our DFT code, r²SCAN single point with density of states, 2 runs (10 atoms, 225 k-points, 1,024-point k-mesh for the density of states): 21 to 23 s each on 16 vCPUs (AMD EPYC).", "Of these, the runs added for the analysis of the shells (methods run: r²SCAN) used 5.6 vCPU-minutes.", "Of these, the runs added for the analysis of the Fermi level (methods run: r²SCAN) used 6.1 vCPU-minutes.", "A calculation may also rest on runs that weren't added for it."]}}